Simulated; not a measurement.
{"formula": "C7H5ONS", "space_group": "P2_1", "property": "refractive index and optical absorption", "method": {"name": "r²SCAN+rVV10 by independent particles, moved to HSE06's gap, without excitons, local fields, phonons or spin–orbit coupling", "program": "dft", "known_error": "In our tests on three crystals of molecules or rare-gas atoms the refractive index was 6 to 9% too high, partly because their relaxed cells are denser than the measured ones."}, "notes": ["Local fields, which are strong in a molecule or a molecular ion, would lower the index most along its bonds, and can halve the birefringence, though they hardly changed a carbonate's.", "The onsets rest on HSE06's gap, which is too narrow in such crystals, and leave out excitons, which lower a real edge and so take back much of that error, or reverse it. In our two tests, that gap lay 0.3 and 0.4 eV above the measured edge of absorption.", "Coordinates of k are in the reciprocal axes of the conventional cell.", "The remaining notes are on the crystal's structure and ground state.", "In a crystal of molecules, the gap in r²SCAN+rVV10 was typically 35 to 45% narrower than by G₀W₀ in our tests."], "caution": "Some of these results are doubtful; see the notes after them.", "values": {"refractive_index_at_long_wavelengths": 1.91, "electronic_permittivity": 3.64, "refractive_index_at_589_nm": 1.99, "refractive_index_at_589_nm_by_polarisation": {"at 38° from a": 1.57, "along b": 1.94, "at 36° from c": 2.36}, "birefringence_at_long_wavelengths": 0.671, "birefringence_at_589_nm": 0.794, "abbe_number": 15, "onset_of_direct_absorption_at_1_per_μm_eV": 4.32, "onset_above_band_gap_eV": 0.24, "onset_of_direct_absorption_at_10_per_μm_eV": 4.32, "direct_absorption_at_589_nm_per_μm": 0, "efficiency_of_an_ideal_solar_cell_0.5_μm_thick_by_direct_absorption_percent": 0.0}, "structure": {"cell": {"a": 4.307, "b": 8.89, "c": 8.272, "beta": 92.06}, "sites": [["C", "2a", 0.0525, 0, 0.1856], ["C", "2a", 0.0716, 0.7346, 0.6832], ["C", "2a", 0.0767, 0.1555, 0.198], ["C", "2a", 0.1173, 0.4136, 0.7114], ["C", "2a", 0.2431, 0.6492, 0.5769], ["C", "2a", 0.2666, 0.493, 0.5909], ["C", "2a", 0.356, 0.0771, 0.991], ["H", "2a", 0.0575, 0.8558, 0.6742], ["H", "2a", 0.1345, 0.2926, 0.7234], ["H", "2a", 0.3626, 0.7047, 0.4806], ["H", "2a", 0.3488, 0.3048, 0.0597], ["H", "2a", 0.4048, 0.4324, 0.5056], ["O", "2a", 0.2243, 0.9529, 0.0577], ["N", "2a", 0.2674, 0.1984, 0.075], ["S", "2a", 0.4178, 0.5648, 0.1657]], "relaxed_in": "r²SCAN+rVV10", "starting_structure": "a measured one from the Crystallography Open Database"}, "ground_state": {"method": "r²SCAN+rVV10", "program": "dft", "energy_above_hull_meV_per_atom": 226, "magnetic_order": "none"}, "notes_on_the_results": {"notes": ["Every transition is moved up by 0.72 eV, which makes the least direct gap 4.32 eV, as in HSE06. The band gap in HSE06 is 4.08 eV, and without phonons nothing is absorbed between the two.", "The transition across r²SCAN+rVV10's least direct gap, at a point near k = (0.06, 0, −0.35), is allowed: its Kane energy 2|p|²/m is 1.35 eV, as a mean over polarisations. Another strong transition lies only 0.09 eV higher, and isn't counted.", "The polarisations' onsets lie close together: their spread, from where one reaches 1 per μm to where all do, is 0.03 eV.", "Up to 11 eV, the mean ε₂, smoothed by 0.1 eV, has 5 peaks, of which the lowest in energy and the most prominent are 14 at 4.4 eV, 3.1 at 5.4 eV, 2.7 at 7.0 eV and 2.8 at 9.1 eV."]}, "run_times": {"this_property": ["HSE06 single point with band energies (30 atoms, 20 k-points, bands at 8 k-points): 19 s on 16 vCPUs (AMD EPYC).", "r²SCAN+rVV10 single point with independent-particle optics (30 atoms, 60 k-points, 30-point k-mesh for the optics, 126 bands, k·p interpolation between the k-points): 22 s on 16 vCPUs (AMD EPYC).", "r²SCAN+rVV10 single point with independent-particle optics (30 atoms, 60 k-points, 1 k-point for the optics, 47 empty bands): 23 s on 16 vCPUs (AMD EPYC).", "Together these used 17 vCPU-minutes."]}}